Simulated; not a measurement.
{"formula": "Sc3Pt2Au3", "space_group": "P-62m", "property": "optical response and colour of a metal", "method": {"name": "r²SCAN", "program": "dft", "known_error": "In our tests on 21 metals, its reflectance near 633 nm missed the measured one by 4 percentage points in the median, but by 19 to 28 in copper, TiN and AuAl₂, and in an earlier test by 38 in VN."}, "notes": ["The spectrum is that of independent particles, without local fields or spin–orbit coupling. The free electrons' damping isn't calculated, but taken as 0.1 eV. The transitions between bands are smeared by 0.1 eV, and their lifetimes, which would smooth peaks and dips, are left out.", "A reflectance is a flat surface's at normal incidence, and the colour is that of its mirror reflection in daylight. They and ε are means over polarisations. The film is free-standing and has that mean ε, and the sunlight is AM1.5G. The sphere is far smaller than the wavelength, and a value for a range is a mean over photon energy.", "r²SCAN puts the filled d bands of Au too high, so any transitions from them begin too low, in a true metal by some tenths of an eV.", "The lowest plasmon is taken as the first energy at which ε₁ rises through zero with an ε₂ under 2, or under 5 if that zero is sharp. The strongest peak of energy loss can lie far higher. Over 8 eV ε₁ often grazes zero, so the plasmon can be many eV wide, and another zero could have counted. Its energy hasn't been tested against measurement."], "structure": {"cell": {"a": 7.199, "c": 3.295}, "sites": [["Sc", "3f", 0.406, 0, 0], ["Pt", "2d", "1/3", "2/3", 0.5], ["Au", "3g", 0.7713, 0, 0.5]], "relaxed_in": "r²SCAN", "starting_structure": "a calculated one from the Alexandria database"}, "values": {"unscreened_plasma_energy_of_free_electrons_eV": 3.87, "least_unscreened_plasma_energy_over_polarisations_eV": 3.41, "polarisation_of_plasmon_and_onset": "along c", "lowest_plasmon_eV": 11.16, "interband_onset_eV": null, "reflectance_percent": {"450 nm": 46, "550 nm": 52, "633 nm": 54, "650 nm": 54}, "permittivity_at_633_nm": {"ε1": -2.1, "ε2": 17}, "interband_ε2": {"0.5 eV": 118, "0.75 eV": 45, "1 eV": 34, "1.25 eV": 23, "1.5 eV": 18, "2 eV": 16, "3 eV": 10, "5 eV": 9.3}, "plasmonic_quality_−ε1/ε2_at_633_nm": 0.12, "colour_CIELAB": {"L*": 77, "a*": -3, "b*": 6, "C*": 7}, "sunlight_absorbed_by_an_opaque_piece_percent": 41, "daylight_through_a_10_nm_film_percent": 28, "width_of_hyperbolic_range_eV": 0.0, "absorption_of_a_small_sphere_in_water_um2_per_um3": {"400 to 700 nm": 19, "700 to 1350 nm": 6.3}, "mean_interband_ε2_from_800_to_2500_nm": 39}, "ground_state": {"method": "r²SCAN", "program": "dft", "energy_above_hull_meV_per_atom": 26, "magnetic_order": "none"}, "notes_on_the_results": {"notes": ["The free electrons' plasma energy is 3.87 eV (3.4 across c and 4.7 along c). The plasmon is given for light polarised along c, where the crystal conducts best. That polarisation's ε₁ first rises through zero at 2.72 eV, but with an ε₂ of 8.5 that is too damped to count as a plasmon. The lowest zero that is sharp, or has little loss, is the plasmon at 11.16 eV.", "For light polarised along c, the ε₂ of the transitions between bands is already over 1 at 0.3 eV, the lowest energy that is looked at, so no onset is given. A clear window, in which it stays under 1 just above the plasmon, is looked for only where the plasmon lies under 5 eV.", "The absorption of a small sphere of it in water has no strong, clear peak between 0.5 and 5 eV, but rises to 56 μm² per μm³ by 5 eV. The sphere's plasmon needs ε₁ near −3.5 and a small ε₂.", "From 3.33 eV to 4.86 eV, ε₁ is negative for one polarisation and positive for another, and that is the widest of several such stretches. But to count as hyperbolic it has to be larger in size than ε₂ in both, and no such range is 0.05 eV wide. Within that stretch it comes nearest at 3.54 eV, where ε is 2.0 + 9.8i across c and −2.3 + 11i along c."]}, "run_times": {"this_property": ["r²SCAN single point with independent-particle optics (8 atoms, 468 k-points, 134 bands, k·p interpolation between the k-points): 72 s on 4 vCPUs (AMD EPYC)."]}}